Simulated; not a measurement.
{"series": "On surfaces of GaF₃, a metal atom takes 1 OCH₃ in exchange for the surface's halide", "what_changes": "the face or the site", "about": "These values are gathered from the members' own records, and the series may have further members that aren't given here. A pair of members is compared in the methods that have both. The methods disagree on it if two put it in opposite orders, each by more than any stated margin, and it's otherwise too close to tell if one is within that margin. Signs are counted likewise. A percentage is null where the mean size is within the margin. Agreement between methods doesn't show that they're right.", "quantities": [{"quantity": "the energy to take up the last ligand from its acid, in eV", "methods_and_checks": ["A model of a step in thermal atomic layer etching. Materials and reagents are varied systematically, so this pair needn't be a known or workable etch. Each value is the energy of its equation's right side less the left, so a large positive one is a very unfavourable step. What isn't in square brackets is a gas. Each gas is the one written molecule, though some would condense or form dimers, as those of Al and Ga do strongly. Plane-wave PAW DFT, with no zero-point terms. Learned potentials proposed the structures, r²SCAN+rVV10 converged them, and any other method is a single point on those. RPBE has no dispersion term, so can put a state that dispersion binds, as it does a large adsorbed molecule, far too high. This sort missed our check against the temperatures at which chlorosilanes and TiCl₄ begin to etch fluoride powders, which tests only an order. Over 17 cases, the energy of an atom's whole removal from one flat face in r²SCAN+rVV10 put 28 of 38 like pairs (74%) in the measured order, where the mark was 75% and chance gives 50%. Those cases rest on seven slabs, and no other ligand or sort of surface was tested. With two or more ligands on the atom, one search alone can miss a far lower form. "], "members": [{"member": "GaF₃(01-12) at its fivefold site", "note": "[surface] + CH₃OH → [Ga with 1 OCH₃] + HF.", "r²SCAN+rVV10": -0.22, "HSE06-D3(BJ)": -0.24, "rev-vdW-DF2": -0.28, "RPBE": 0.07, "ωB97M-V": -0.28}, {"member": "GaF₃(01-12) at its sixfold site", "note": "[surface] + CH₃OH → [Ga with 1 OCH₃] + HF. By a learned potential, the surface with 1 OCH₃ on its Ga atom and 1 F fewer is metastable by about 0.9 eV.", "r²SCAN+rVV10": -0.22, "HSE06-D3(BJ)": -0.24, "rev-vdW-DF2": -0.27, "RPBE": 0.07, "ωB97M-V": -0.28}, {"member": "GaF₃(01-12) with one added GaF₃ unit", "note": "[surface] + CH₃OH → [Ga with 1 OCH₃] + HF. By a learned potential, the surface with 1 OCH₃ on its Ga atom and 1 F fewer is metastable by about 0.3 eV.", "r²SCAN+rVV10": -0.4, "HSE06-D3(BJ)": -0.42, "rev-vdW-DF2": -0.42, "RPBE": -0.06, "ωB97M-V": -0.45}], "agreement": {"margin": 0.03, "all methods but RPBE": {"on_each_member's_sign": {"agree": 3, "disagree": 0}, "on_each_pair's_order": {"agree": 2, "disagree": 0, "too_close_to_tell": 1}}, "all methods": {"on_each_member's_sign": {"agree": 1, "disagree": 2}, "on_each_pair's_order": {"agree": 2, "disagree": 0, "too_close_to_tell": 1}}, "HSE06-D3(BJ) against r²SCAN+rVV10": {"on_each_member's_sign": {"agree": 3, "disagree": 0}, "on_each_pair's_order": {"agree": 2, "disagree": 0, "too_close_to_tell": 1}, "mean_difference": -0.02, "mean_absolute_difference_as_percent_of_the_mean_size": 7.1, "mean_absolute_difference_in_changes_between_members_as_percent_of_their_mean_size": 0.0}, "rev-vdW-DF2 against r²SCAN+rVV10": {"on_each_member's_sign": {"agree": 3, "disagree": 0}, "on_each_pair's_order": {"agree": 2, "disagree": 0, "too_close_to_tell": 1}, "mean_difference": -0.0433, "mean_absolute_difference_as_percent_of_the_mean_size": 15.5, "mean_absolute_difference_in_changes_between_members_as_percent_of_their_mean_size": 22.2}, "ωB97M-V against r²SCAN+rVV10": {"on_each_member's_sign": {"agree": 3, "disagree": 0}, "on_each_pair's_order": {"agree": 2, "disagree": 0, "too_close_to_tell": 1}, "mean_difference": -0.0567, "mean_absolute_difference_as_percent_of_the_mean_size": 20.2, "mean_absolute_difference_in_changes_between_members_as_percent_of_their_mean_size": 5.6}, "RPBE against r²SCAN+rVV10": {"on_each_member's_sign": {"agree": 1, "disagree": 2}, "on_each_pair's_order": {"agree": 2, "disagree": 0, "too_close_to_tell": 1}, "mean_difference": 0.307, "mean_absolute_difference_as_percent_of_the_mean_size": 109.5, "mean_absolute_difference_in_changes_between_members_as_percent_of_their_mean_size": 27.8}}}, {"quantity": "the energy for the atom to leave with its ligands, in eV", "methods_and_checks": ["A model of a step in thermal atomic layer etching. Materials and reagents are varied systematically, so this pair needn't be a known or workable etch. Each value is the energy of its equation's right side less the left, so a large positive one is a very unfavourable step. What isn't in square brackets is a gas. Each gas is the one written molecule, though some would condense or form dimers, as those of Al and Ga do strongly. Plane-wave PAW DFT, with no zero-point terms. Learned potentials proposed the structures, r²SCAN+rVV10 converged them, and any other method is a single point on those. RPBE has no dispersion term, so can put a state that dispersion binds, as it does a large adsorbed molecule, far too high. This sort missed our check against the temperatures at which chlorosilanes and TiCl₄ begin to etch fluoride powders, which tests only an order. Over 17 cases, the energy of an atom's whole removal from one flat face in r²SCAN+rVV10 put 28 of 38 like pairs (74%) in the measured order, where the mark was 75% and chance gives 50%. Those cases rest on seven slabs, and no other ligand or sort of surface was tested. With two or more ligands on the atom, one search alone can miss a far lower form. "], "members": [{"member": "GaF₃(01-12) at its fivefold site", "note": "[Ga with 1 OCH₃] → [vacancy] + GaF₂(OCH₃). In r²SCAN+rVV10 the vacancy can heal by 1.1 eV.", "r²SCAN+rVV10": 5.19, "HSE06-D3(BJ)": 4.67, "rev-vdW-DF2": 4.18, "RPBE": 2.46, "ωB97M-V": 5.03}, {"member": "GaF₃(01-12) at its sixfold site", "note": "[Ga with 1 OCH₃] → [vacancy] + GaF₂(OCH₃). By a learned potential, the surface with 1 OCH₃ on its Ga atom and 1 F fewer is metastable by about 0.9 eV. In r²SCAN+rVV10 the vacancy can heal by 1.0 eV.", "r²SCAN+rVV10": 5.1, "HSE06-D3(BJ)": 4.54, "rev-vdW-DF2": 4.07, "RPBE": 2.24, "ωB97M-V": 4.87}, {"member": "GaF₃(01-12) with one added GaF₃ unit", "note": "[Ga with 1 OCH₃] → [vacancy] + GaF₂(OCH₃). By a learned potential, the surface with 1 OCH₃ on its Ga atom and 1 F fewer is metastable by about 0.3 eV.", "r²SCAN+rVV10": 3.61, "HSE06-D3(BJ)": 3.11, "rev-vdW-DF2": 2.75, "RPBE": 1.25, "ωB97M-V": 3.46}], "agreement": {"margin": 0.03, "all methods but RPBE": {"on_each_member's_sign": {"agree": 3, "disagree": 0}, "on_each_pair's_order": {"agree": 3, "disagree": 0}}, "all methods": {"on_each_member's_sign": {"agree": 3, "disagree": 0}, "on_each_pair's_order": {"agree": 3, "disagree": 0}}, "HSE06-D3(BJ) against r²SCAN+rVV10": {"on_each_member's_sign": {"agree": 3, "disagree": 0}, "on_each_pair's_order": {"agree": 3, "disagree": 0}, "mean_difference": -0.527, "mean_absolute_difference_as_percent_of_the_mean_size": 11.4, "mean_absolute_difference_in_changes_between_members_as_percent_of_their_mean_size": 3.8}, "rev-vdW-DF2 against r²SCAN+rVV10": {"on_each_member's_sign": {"agree": 3, "disagree": 0}, "on_each_pair's_order": {"agree": 3, "disagree": 0}, "mean_difference": -0.967, "mean_absolute_difference_as_percent_of_the_mean_size": 20.9, "mean_absolute_difference_in_changes_between_members_as_percent_of_their_mean_size": 10.8}, "ωB97M-V against r²SCAN+rVV10": {"on_each_member's_sign": {"agree": 3, "disagree": 0}, "on_each_pair's_order": {"agree": 3, "disagree": 0}, "mean_difference": -0.18, "mean_absolute_difference_as_percent_of_the_mean_size": 3.9, "mean_absolute_difference_in_changes_between_members_as_percent_of_their_mean_size": 5.1}, "RPBE against r²SCAN+rVV10": {"on_each_member's_sign": {"agree": 3, "disagree": 0}, "on_each_pair's_order": {"agree": 3, "disagree": 0}, "mean_difference": -2.65, "mean_absolute_difference_as_percent_of_the_mean_size": 57.2, "mean_absolute_difference_in_changes_between_members_as_percent_of_their_mean_size": 31.6}}}, {"quantity": "the energy of the whole removal from this site, in eV", "methods_and_checks": ["A model of a step in thermal atomic layer etching. Materials and reagents are varied systematically, so this pair needn't be a known or workable etch. Each value is the energy of its equation's right side less the left, so a large positive one is a very unfavourable step. What isn't in square brackets is a gas. Each gas is the one written molecule, though some would condense or form dimers, as those of Al and Ga do strongly. Plane-wave PAW DFT, with no zero-point terms. Learned potentials proposed the structures, r²SCAN+rVV10 converged them, and any other method is a single point on those. RPBE has no dispersion term, so can put a state that dispersion binds, as it does a large adsorbed molecule, far too high. This sort missed our check against the temperatures at which chlorosilanes and TiCl₄ begin to etch fluoride powders, which tests only an order. Over 17 cases, the energy of an atom's whole removal from one flat face in r²SCAN+rVV10 put 28 of 38 like pairs (74%) in the measured order, where the mark was 75% and chance gives 50%. Those cases rest on seven slabs, and no other ligand or sort of surface was tested. With two or more ligands on the atom, one search alone can miss a far lower form. "], "members": [{"member": "GaF₃(01-12) at its fivefold site", "note": "[surface] + CH₃OH → [vacancy] + GaF₂(OCH₃) + HF. In r²SCAN+rVV10 the vacancy can heal by 1.1 eV.", "r²SCAN+rVV10": 4.96, "HSE06-D3(BJ)": 4.43, "rev-vdW-DF2": 3.91, "RPBE": 2.53, "ωB97M-V": 4.75}, {"member": "GaF₃(01-12) at its sixfold site", "note": "[surface] + CH₃OH → [vacancy] + GaF₂(OCH₃) + HF. In r²SCAN+rVV10 the vacancy can heal by 1.0 eV.", "r²SCAN+rVV10": 4.87, "HSE06-D3(BJ)": 4.31, "rev-vdW-DF2": 3.8, "RPBE": 2.31, "ωB97M-V": 4.59}, {"member": "GaF₃(01-12) with one added GaF₃ unit", "note": "[surface] + CH₃OH → [vacancy] + GaF₂(OCH₃) + HF.", "r²SCAN+rVV10": 3.2, "HSE06-D3(BJ)": 2.68, "rev-vdW-DF2": 2.33, "RPBE": 1.2, "ωB97M-V": 3.01}], "agreement": {"margin": 0.03, "all methods but RPBE": {"on_each_member's_sign": {"agree": 3, "disagree": 0}, "on_each_pair's_order": {"agree": 3, "disagree": 0}}, "all methods": {"on_each_member's_sign": {"agree": 3, "disagree": 0}, "on_each_pair's_order": {"agree": 3, "disagree": 0}}, "HSE06-D3(BJ) against r²SCAN+rVV10": {"on_each_member's_sign": {"agree": 3, "disagree": 0}, "on_each_pair's_order": {"agree": 3, "disagree": 0}, "mean_difference": -0.537, "mean_absolute_difference_as_percent_of_the_mean_size": 12.4, "mean_absolute_difference_in_changes_between_members_as_percent_of_their_mean_size": 2.3}, "rev-vdW-DF2 against r²SCAN+rVV10": {"on_each_member's_sign": {"agree": 3, "disagree": 0}, "on_each_pair's_order": {"agree": 3, "disagree": 0}, "mean_difference": -0.997, "mean_absolute_difference_as_percent_of_the_mean_size": 22.9, "mean_absolute_difference_in_changes_between_members_as_percent_of_their_mean_size": 11.4}, "ωB97M-V against r²SCAN+rVV10": {"on_each_member's_sign": {"agree": 3, "disagree": 0}, "on_each_pair's_order": {"agree": 3, "disagree": 0}, "mean_difference": -0.227, "mean_absolute_difference_as_percent_of_the_mean_size": 5.2, "mean_absolute_difference_in_changes_between_members_as_percent_of_their_mean_size": 5.1}, "RPBE against r²SCAN+rVV10": {"on_each_member's_sign": {"agree": 3, "disagree": 0}, "on_each_pair's_order": {"agree": 3, "disagree": 0}, "mean_difference": -2.33, "mean_absolute_difference_as_percent_of_the_mean_size": 53.6, "mean_absolute_difference_in_changes_between_members_as_percent_of_their_mean_size": 31.8}}}, {"quantity": "the energy to take up the last ligand from another reagent, in eV", "methods_and_checks": ["A model of a step in thermal atomic layer etching. Materials and reagents are varied systematically, so this pair needn't be a known or workable etch. Each value is the energy of its equation's right side less the left, so a large positive one is a very unfavourable step. What isn't in square brackets is a gas. Each gas is the one written molecule, though some would condense or form dimers, as those of Al and Ga do strongly. Plane-wave PAW DFT, with no zero-point terms. Learned potentials proposed the structures, r²SCAN+rVV10 converged them, and any other method is a single point on those. RPBE has no dispersion term, so can put a state that dispersion binds, as it does a large adsorbed molecule, far too high. This sort missed our check against the temperatures at which chlorosilanes and TiCl₄ begin to etch fluoride powders, which tests only an order. Over 17 cases, the energy of an atom's whole removal from one flat face in r²SCAN+rVV10 put 28 of 38 like pairs (74%) in the measured order, where the mark was 75% and chance gives 50%. Those cases rest on seven slabs, and no other ligand or sort of surface was tested. With two or more ligands on the atom, one search alone can miss a far lower form. "], "members": [{"member": "GaF₃(01-12) at its fivefold site", "note": "[surface] + Si(CH₃)₃(OCH₃) → [Ga with 1 OCH₃] + SiF(CH₃)₃.", "r²SCAN+rVV10": -0.77, "HSE06-D3(BJ)": -0.74, "rev-vdW-DF2": -0.78, "RPBE": -0.55, "ωB97M-V": -0.8}, {"member": "GaF₃(01-12) at its sixfold site", "note": "[surface] + Si(CH₃)₃(OCH₃) → [Ga with 1 OCH₃] + SiF(CH₃)₃. By a learned potential, the surface with 1 OCH₃ on its Ga atom and 1 F fewer is metastable by about 0.9 eV.", "r²SCAN+rVV10": -0.77, "HSE06-D3(BJ)": -0.74, "rev-vdW-DF2": -0.78, "RPBE": -0.54, "ωB97M-V": -0.8}, {"member": "GaF₃(01-12) with one added GaF₃ unit", "note": "[surface] + Si(CH₃)₃(OCH₃) → [Ga with 1 OCH₃] + SiF(CH₃)₃. By a learned potential, the surface with 1 OCH₃ on its Ga atom and 1 F fewer is metastable by about 0.3 eV.", "r²SCAN+rVV10": -0.95, "HSE06-D3(BJ)": -0.93, "rev-vdW-DF2": -0.92, "RPBE": -0.67, "ωB97M-V": -0.97}], "agreement": {"margin": 0.03, "all methods but RPBE": {"on_each_member's_sign": {"agree": 3, "disagree": 0}, "on_each_pair's_order": {"agree": 2, "disagree": 0, "too_close_to_tell": 1}}, "all methods": {"on_each_member's_sign": {"agree": 3, "disagree": 0}, "on_each_pair's_order": {"agree": 2, "disagree": 0, "too_close_to_tell": 1}}, "HSE06-D3(BJ) against r²SCAN+rVV10": {"on_each_member's_sign": {"agree": 3, "disagree": 0}, "on_each_pair's_order": {"agree": 2, "disagree": 0, "too_close_to_tell": 1}, "mean_difference": 0.0267, "mean_absolute_difference_as_percent_of_the_mean_size": 3.2, "mean_absolute_difference_in_changes_between_members_as_percent_of_their_mean_size": 5.6}, "rev-vdW-DF2 against r²SCAN+rVV10": {"on_each_member's_sign": {"agree": 3, "disagree": 0}, "on_each_pair's_order": {"agree": 2, "disagree": 0, "too_close_to_tell": 1}, "mean_difference": 0.00333, "mean_absolute_difference_as_percent_of_the_mean_size": 2.0, "mean_absolute_difference_in_changes_between_members_as_percent_of_their_mean_size": 22.2}, "ωB97M-V against r²SCAN+rVV10": {"on_each_member's_sign": {"agree": 3, "disagree": 0}, "on_each_pair's_order": {"agree": 2, "disagree": 0, "too_close_to_tell": 1}, "mean_difference": -0.0267, "mean_absolute_difference_as_percent_of_the_mean_size": 3.2, "mean_absolute_difference_in_changes_between_members_as_percent_of_their_mean_size": 5.6}, "RPBE against r²SCAN+rVV10": {"on_each_member's_sign": {"agree": 3, "disagree": 0}, "on_each_pair's_order": {"agree": 2, "disagree": 0, "too_close_to_tell": 1}, "mean_difference": 0.243, "mean_absolute_difference_as_percent_of_the_mean_size": 29.3, "mean_absolute_difference_in_changes_between_members_as_percent_of_their_mean_size": 33.3}}}, {"quantity": "the energy of the whole removal from this site by that reagent, in eV", "methods_and_checks": ["A model of a step in thermal atomic layer etching. Materials and reagents are varied systematically, so this pair needn't be a known or workable etch. Each value is the energy of its equation's right side less the left, so a large positive one is a very unfavourable step. What isn't in square brackets is a gas. Each gas is the one written molecule, though some would condense or form dimers, as those of Al and Ga do strongly. Plane-wave PAW DFT, with no zero-point terms. Learned potentials proposed the structures, r²SCAN+rVV10 converged them, and any other method is a single point on those. RPBE has no dispersion term, so can put a state that dispersion binds, as it does a large adsorbed molecule, far too high. This sort missed our check against the temperatures at which chlorosilanes and TiCl₄ begin to etch fluoride powders, which tests only an order. Over 17 cases, the energy of an atom's whole removal from one flat face in r²SCAN+rVV10 put 28 of 38 like pairs (74%) in the measured order, where the mark was 75% and chance gives 50%. Those cases rest on seven slabs, and no other ligand or sort of surface was tested. With two or more ligands on the atom, one search alone can miss a far lower form. "], "members": [{"member": "GaF₃(01-12) at its fivefold site", "note": "[surface] + Si(CH₃)₃(OCH₃) → [vacancy] + GaF₂(OCH₃) + SiF(CH₃)₃. In r²SCAN+rVV10 the vacancy can heal by 1.1 eV.", "r²SCAN+rVV10": 4.42, "HSE06-D3(BJ)": 3.92, "rev-vdW-DF2": 3.41, "RPBE": 1.92, "ωB97M-V": 4.24}, {"member": "GaF₃(01-12) at its sixfold site", "note": "[surface] + Si(CH₃)₃(OCH₃) → [vacancy] + GaF₂(OCH₃) + SiF(CH₃)₃. In r²SCAN+rVV10 the vacancy can heal by 1.0 eV.", "r²SCAN+rVV10": 4.32, "HSE06-D3(BJ)": 3.8, "rev-vdW-DF2": 3.3, "RPBE": 1.69, "ωB97M-V": 4.08}, {"member": "GaF₃(01-12) with one added GaF₃ unit", "note": "[surface] + Si(CH₃)₃(OCH₃) → [vacancy] + GaF₂(OCH₃) + SiF(CH₃)₃.", "r²SCAN+rVV10": 2.66, "HSE06-D3(BJ)": 2.18, "rev-vdW-DF2": 1.83, "RPBE": 0.58, "ωB97M-V": 2.49}], "agreement": {"margin": 0.03, "all methods but RPBE": {"on_each_member's_sign": {"agree": 3, "disagree": 0}, "on_each_pair's_order": {"agree": 3, "disagree": 0}}, "all methods": {"on_each_member's_sign": {"agree": 3, "disagree": 0}, "on_each_pair's_order": {"agree": 3, "disagree": 0}}, "HSE06-D3(BJ) against r²SCAN+rVV10": {"on_each_member's_sign": {"agree": 3, "disagree": 0}, "on_each_pair's_order": {"agree": 3, "disagree": 0}, "mean_difference": -0.5, "mean_absolute_difference_as_percent_of_the_mean_size": 13.2, "mean_absolute_difference_in_changes_between_members_as_percent_of_their_mean_size": 2.3}, "rev-vdW-DF2 against r²SCAN+rVV10": {"on_each_member's_sign": {"agree": 3, "disagree": 0}, "on_each_pair's_order": {"agree": 3, "disagree": 0}, "mean_difference": -0.953, "mean_absolute_difference_as_percent_of_the_mean_size": 25.1, "mean_absolute_difference_in_changes_between_members_as_percent_of_their_mean_size": 10.8}, "ωB97M-V against r²SCAN+rVV10": {"on_each_member's_sign": {"agree": 3, "disagree": 0}, "on_each_pair's_order": {"agree": 3, "disagree": 0}, "mean_difference": -0.197, "mean_absolute_difference_as_percent_of_the_mean_size": 5.2, "mean_absolute_difference_in_changes_between_members_as_percent_of_their_mean_size": 4.0}, "RPBE against r²SCAN+rVV10": {"on_each_member's_sign": {"agree": 3, "disagree": 0}, "on_each_pair's_order": {"agree": 3, "disagree": 0}, "mean_difference": -2.4, "mean_absolute_difference_as_percent_of_the_mean_size": 63.2, "mean_absolute_difference_in_changes_between_members_as_percent_of_their_mean_size": 31.3}}}]}